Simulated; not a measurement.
{"formula": "RbMg4Tl5", "space_group": "P4/mmm", "property": "electric field gradients and quadrupole couplings", "method": {"name": "r²SCAN", "program": "dft", "known_error": "In our tests on 74 crystals, 83 quadrupole couplings of various elements lay typically 10% from the measured ones, and within 25% four times in five, though small ones can be far off."}, "notes": ["Spin–orbit coupling is left out, which can move the gradients at and beside Tl. In our tests it moved some heavy elements' by next to nothing, and Bi's in Bi₂Se₃ by over half."], "caution": "Some of these results are doubtful; see the notes after them.", "values": {"sites": null}, "structure": {"cell": {"a": 3.729, "c": 19.201}, "sites": [["Rb", "1a", 0, 0, 0], ["Mg", "2g", 0, 0, 0.2291], ["Mg", "2g", 0, 0, 0.4096], ["Tl", "1d", 0.5, 0.5, 0.5], ["Tl", "2h", 0.5, 0.5, 0.1394], ["Tl", "2h", 0.5, 0.5, 0.319]], "relaxed_in": "r²SCAN", "starting_structure": "a calculated one from the Alexandria database"}, "ground_state": {"method": "r²SCAN", "program": "dft", "energy_above_hull_meV_per_atom": 23, "magnetic_order": "none"}, "notes_on_the_results": {"notes": ["The gradients are for atoms at rest. Vzz is the tensor's principal value of largest size, in 10²¹ V/m², and η its asymmetry. C_Q is the size of eQVzz/h, for ²⁵Mg, which has spin 5/2 and Q = +199 mb (Stone, IAEA, INDC(NDS)-0833, 2021). A site's number counts its element's sites in the structure's order. None is given as a value, since a gradient at Mg didn't settle.", "The gradient at Mg1 didn't settle, since its Vzz of about +0.06 changes by 0.04 on a coarser mesh of k-points.", "At Mg2, Vzz = −0.42 along c (towards a neighbouring Mg) and η = 0, so ²⁵Mg has C_Q = 2.02 MHz and its highest NQR line at 0.606 MHz. A coarser mesh of k-points changes it by 5%.", "Vzz at other sites: Rb −5.63, Tl1 +2.46, Tl2 −2.25, Tl3 −4.10.", "At another element's site that isn't called unsure, a coarser mesh of k-points may change the gradient by up to a quarter, or by 0.04 × 10²¹ V/m² where it is small."]}, "run_times": {"this_property": ["r²SCAN single point with electric field gradients, 2 runs (10 atoms): 7 s (864 k-points) and 9 s (1,452 k-points) on 16 vCPUs."]}}